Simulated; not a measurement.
{"formula": "YAuGa2", "space_group": "Cmcm", "property": "relaxed structure and formation energy", "method": {"name": "r²SCAN", "program": "our DFT code", "known_error": "On alloys and other crystals with few anions or none in our tests, it missed measured formation enthalpies by 0.05 eV per atom and volumes by 1.5% on average. Its competing phases and elements may have used any of our builds. Put on one zero, their energies agreed within 0.13 meV per atom in nine of ten, but about one magnetic run in fifty ended in another state."}, "notes": ["A learned potential took the relaxation's first steps, and DFT finished it. No distortion of lower symmetry was looked for, except any that an order of spins or orbitals brings, so the crystal may be unstable against one.", "The values with spin–orbit coupling rest on a further run, with no atom moved. All the others leave it out. In our tests on six compounds, our DFT code and VASP differed by 0.01 eV per atom on average in the coupling's effect on the formation energy.", "The hull is built from a list of measured and predicted phases of these elements, in the same method. Most of those were relaxed by a learned potential and then loosely by DFT, which in a few left the potential's cell as it was.", "In our tests the cohesive energies of 22 transition metals missed by 0.4 eV per atom on average, and a compound carries its elements' errors in proportion.", "The states at the Fermi level are averaged over about 0.1 eV.", "The formation energy is relative to hcp Y (ferromagnetic in r²SCAN, unlike the real metal; the moments lower that metal by about 40 meV per Y atom), fcc Au and α-Ga.", "Our list of phases has no other structure of this formula, so none was compared."], "values": {"formation_energy_eV_per_atom": -0.726, "energy_above_hull_meV_per_atom": 4, "cohesive_energy_eV_per_atom": 4.03, "band_gap_eV": 0.0, "states_at_fermi_level_per_eV_per_atom": 0.34, "unenhanced_sommerfeld_coefficient_mJ_per_K2_per_mol_of_atoms": 0.81, "density_g_per_cm3": 9.26, "volume_Å3_per_atom": 19.07, "magnetic_order": "none", "formation_energy_with_spin_orbit_eV_per_atom": -0.743, "band_gap_with_spin_orbit_eV": 0.0, "states_at_fermi_level_with_spin_orbit_per_eV_per_atom": 0.34, "dimensions_of_bonding": 3, "is_polar": false, "nearest_neighbours_Å": {"Ga–Ga": 2.55, "Au–Ga": 2.71, "Y–Ga": 3.02}, "neighbours": {"Y": "10 Ga (4 at 3.02, 2 at 3.26 and 4 at 3.38 Å) and 5 Au (1 at 3.02, 2 at 3.08 and 2 at 3.51 Å)", "Au": "6 Ga (2 at 2.71 and 4 at 2.73 Å) and 5 Y (1 at 3.02, 2 at 3.08 and 2 at 3.51 Å)", "Ga": "2 Ga at 2.55 and 2.62 Å, 3 Au (1 at 2.71 and 2 at 2.73 Å) and 5 Y (2 at 3.02, 1 at 3.26 and 2 at 3.38 Å)"}, "shortest_distances_of_other_pairs_Å": {"Y–Y": 3.8}, "lowest_mixture_of_other_formulas": [{"formula": "YAuGa3", "space_group": "I4mm", "share_of_atoms": 0.625, "formation_energy_eV_per_atom": -0.614, "structure_is_by_analogy": true}, {"formula": "YAuGa", "space_group": "Imm2", "share_of_atoms": 0.375, "formation_energy_eV_per_atom": -0.921, "structure_is_by_analogy": true}], "energy_above_that_mixture_meV_per_atom": 4}, "structure": {"cell": {"a": 4.478, "b": 10.285, "c": 6.623}, "sites": [["Y", "4c", 0, 0.0904, 0.25], ["Au", "4c", 0, 0.7966, 0.25], ["Ga", "8f", 0, 0.3805, 0.0521]], "relaxed_in": "r²SCAN", "before_relaxation": {"source": "a calculated one from the Alexandria database", "space_group": "Cmcm", "cell": {"a": 4.52, "b": 10.382, "c": 6.676}, "sites": [["Y", "4c", 0, 0.0914, 0.25], ["Au", "4c", 0, 0.7992, 0.25], ["Ga", "8f", 0, 0.3801, 0.0508]]}}, "notes_on_the_results": {"notes": ["The relaxed crystal is itself among the listed phases, one from Alexandria.", "No lower state came from starting with parallel or opposed spins."]}, "run_times": {"relaxation_and_ground_state": ["The learned potential PET-MAD, first guess at the structure, which DFT may not use (8 atoms): 10 s on 4 vCPUs (Intel Xeon).", "Our DFT code, r²SCAN single point, 8 runs (8 atoms): from 9 s (320 k-points, light settings) to 19 s (240 k-points, spin-polarised, light settings) on 4 vCPUs (AMD EPYC), summing to 1.9 min.", "Our DFT code, r²SCAN single point, 4 runs (16 atoms, spin-polarised, light settings): from 10 s (120 k-points) to 20 s (160 k-points) on 16 vCPUs (AMD EPYC), summing to 63 s.", "Our DFT code, r²SCAN relaxation (8 atoms, 240 k-points, 6 steps): 10 s on 16 vCPUs (AMD EPYC).", "Our DFT code, r²SCAN single point with band energies (8 atoms, 300 k-points, bands at 262 k-points): 7 s on 16 vCPUs (AMD EPYC).", "Our DFT code, r²SCAN single point with density of states (8 atoms, 144 k-points, 1,152-point k-mesh for the density of states): 10 s on 16 vCPUs (AMD EPYC).", "Our DFT code, r²SCAN+SOC single point with density of states (8 atoms, 144 k-points, 1,152-point k-mesh for the density of states): 24 s on 16 vCPUs (AMD EPYC).", "Together these used 38 vCPU-minutes."]}}